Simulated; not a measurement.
{"formula": "Ni3Al", "space_group": "Pm-3m", "property": "relaxed structure and ground state", "method": {"name": "PBE0", "program": "dft", "in_general": "The crystal is relaxed with density functional theory in a plane-wave PAW code, using PBE0, a hybrid functional with a quarter of exact exchange, with spin. DFT starts from a learned potential's guess (PET-MAD or PET-OMat) where that lies near the starting structure, and from the starting structure too where the guess goes far. A few collinear magnetic orders are tried wherever a moment survives, and the relaxation keeps the starting symmetry unless such an order lowers it. All this is at 0 K, for perfectly ordered crystals, without zero-point energy, spin–orbit coupling, a Hubbard U or long-range dispersion forces. Here r²SCAN relaxes each crystal first and searches its magnetic orders. PBE0 then relaxes it again on a coarser k-mesh, and its energy is corrected to the usual mesh by the change that r²SCAN shows between the two. In HSE06, where we tested it, that leaves an error of about 2 meV per atom in an insulator, and up to 20 in a metal. Where both functionals give a crystal no moments and a gap of over 0.15 eV, and r²SCAN shows that the coarser mesh displaces its structure, that is corrected in the same way.", "caveats": ["Elemental Ni's magnetic order and energy are in doubt, since its d orbitals have several states. In our tests in HSE06, a ferromagnet of lower symmetry lay 0.05 eV per atom below the cubic one that was compared.", "In a magnetic alloy or element, PBE0 has several states of the d orbitals, and one of lower symmetry may lie below this one. In our tests in HSE06 one did in four of eight such metals, by 0.04 to 0.21 eV per atom."]}, "notes": ["In a magnetic alloy or element, PBE0 has several states of the d orbitals, and one of lower symmetry may lie below this one. In our tests in HSE06 one did in four of eight such metals, by 0.04 to 0.21 eV per atom.", "PBE0 began from r²SCAN's result, and ran on a coarser k-mesh. Its energy is corrected to the usual mesh by the change that r²SCAN shows between the two, which in a metal leaves it uncertain by 5 to 20 meV per atom.", "Elemental Ni's magnetic order and energy are in doubt, since its d orbitals have several states. In our tests in HSE06, a ferromagnet of lower symmetry lay 0.05 eV per atom below the cubic one that was compared."], "values": {"volume_Å3_per_atom": 11.1, "density_g_per_cm3": 7.6, "formation_energy_eV_per_atom": -0.479, "band_gap_eV": 0.0, "magnetic_order": "ferromagnetic", "net_spin_moment_μB_per_formula_unit": 1.24, "largest_atomic_spin_moment_μB": 0.57}, "structure": {"cell": {"a": 3.541}, "sites": [["Ni", "3c", 0, 0.5, 0.5], ["Al", "1a", 0, 0, 0]], "relaxed_in": "PBE0", "starting_structure": "a calculated one from the Materials Project", "before_relaxation": {"space_group": "Pm-3m", "cell": {"a": 3.523}, "sites": [["Ni", "3c", 0, 0.5, 0.5], ["Al", "1a", 0, 0, 0]]}}, "notes_on_the_results": {"notes": ["Relaxed Ni₃Al: space group Pm-3m, 4 atoms in the primitive cell, 11.10 Å³ per atom, 7.60 g/cm³", "Neighbours: Ni has 8 Ni at 2.50 Å and 4 Al at 2.50 Å [cuboctahedron]. Al has 12 Ni at 2.50 Å [cuboctahedron]. The shortest Al–Al distance is 3.54 Å.", "Formation energy: −0.479 eV per atom, from fcc Ni (space group Fm-3m, antiferromagnetic in the lowest state that our search found in PBE0, unlike the real metal) and fcc Al (space group Fm-3m).", "Magnetism: ferromagnetic, with a net moment of 1.24 μB per formula unit (μ₀M = 0.325 T). The moments within atomic spheres, whose radii are about 0.4 of each atom's shortest bond and so grow with it, are Ni 0.57, Al −0.08 μB. This order is the lowest that a search in r²SCAN found from eight collinear starts. In r²SCAN itself, the state without moments lies 27 meV per Ni above parallel spins.", "r²SCAN had relaxed the crystal to 10.96 Å³ per atom.", "Band gap (PBE0): none, so it is a metal."]}, "run_times": {"this_calculation": ["r²SCAN single point, 14 runs: from 4 s (4 atoms, 256 k-points, spin-polarised) to 2.6 min (8 atoms, 432 k-points, spin-polarised, light settings) on 4 vCPUs, summing to 6.5 min.", "r²SCAN single point (16 atoms, 256 k-points, spin-polarised, light settings): 8 s on 16 vCPUs (Intel Xeon).", "r²SCAN relaxation, 2 runs (4 atoms, 4 steps): 14 s (864 k-points, spin-polarised) and 21 s (4,394 k-points) on 4 vCPUs (Intel Xeon).", "r²SCAN relaxation (4 atoms, 4,394 k-points, spin-polarised, 3 steps): 27 s on 16 vCPUs (Intel Xeon).", "PBE0 single point, 3 runs (4 atoms, 500 k-points): from 34 s to 1.8 min (spin-polarised) on 16 vCPUs (Intel Xeon), summing to 3.9 min.", "PBE0 relaxation (4 atoms, 500 k-points, spin-polarised, 4 steps): 1.8 min on 16 vCPUs (AMD EPYC).", "Together these used 2.1 vCPU-hours."]}}